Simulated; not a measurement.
{"formula": "TaVWMo3", "space_group": "P2_1/m", "property": "Bader charges", "method": {"name": "r²SCAN, with Bader's analysis of the density", "program": "our DFT code", "known_error": "In our tests on over 100 crystals, our DFT code's and VASP's mean charges of an element differed by 0.01 e in the median, and by about 0.3 e at most, in perchlorates, where our DFT code's match a calculation with all the electrons."}, "notes": ["Sites are numbered by element in the order of the structure's list, and are given only where an element's atoms differ by 0.05 e or more.", "A Bader charge is not an oxidation state: in a salt it's usually smaller, and in an alloy it also counts how the atoms share the space.", "Our own script averages the atoms' charges, and gives any maximum of the density on a bond between two like atoms of a non-metal or metalloid to those atoms.", "Electrons between the atoms, as in an electride, count as an atom's unless the density has a maximum there.", "The values leave out spin–orbit coupling."], "values": {"mean_charges_e": {"Ta": 0.27, "V": 0.64, "W": -0.3, "Mo": -0.2}, "charges_of_unlike_sites_e": {"Mo1": -0.18, "Mo2": -0.3, "Mo3": -0.13}, "mean_basin_volumes_Å3": {"Ta": 16.1, "V": 11.3, "W": 17.0, "Mo": 16.5}}, "structure": {"cell": {"a": 7.023, "b": 3.149, "c": 8.947, "beta": 108.57}, "sites": [["Ta", "2e", 0.0008, 0.25, 0.1284], ["V", "2e", 0.6619, 0.25, 0.7888], ["W", "2e", 0, 0.25, 0.6217], ["Mo", "2e", 0.3364, 0.25, 0.4581], ["Mo", "2e", 0.3396, 0.25, 0.9602], ["Mo", "2e", 0.6619, 0.25, 0.2917]], "relaxed_in": "r²SCAN", "starting_structure": "a calculated one from the Alexandria database"}, "ground_state": {"method": "r²SCAN", "program": "our DFT code", "energy_above_hull_meV_per_atom": 62, "magnetic_order": "none"}, "run_times": {"this_property": ["Our DFT code, r²SCAN single point with Bader charges (12 atoms, 480 k-points): 28 s on 16 vCPUs (Intel Xeon)."]}}